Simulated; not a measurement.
{"series": "Bi on B's site in different crystals", "what_changes": "the host, in order of its band gap", "about": "These values are gathered from the members' own records, and the series may have further members that aren't given here. A pair of members is compared in the methods that have both. The methods disagree on it if two put it in opposite orders, each by more than any stated margin, and it's otherwise too close to tell if one is within that margin. Signs are counted likewise. A percentage is null where the mean size is within the margin. Agreement between methods doesn't show that they're right.", "quantities": [{"quantity": "the donor level, at which it stops being positive, in eV below the conduction-band bottom", "methods_and_checks": ["Each member is one guest atom in a supercell at one k-point, corrected for the cell's size, and usually by a larger cell in r²SCAN, which in narrow gaps has four. With VASP its structures were searched for in PBEsol and relaxed in r²SCAN, with rVV10 where that is named. The hybrids HSE06 and DD-RSH-CAM, in our DFT code, start mainly from those and from each other's, and r²SCAN's levels are set against HSE06's band edges, so the three aren't independent. Spin–orbit coupling is left out. Where an element has several sites, members may be on different ones. A value that isn't settled is left out, and the members' own records have further doubts. On 104 measured levels r²SCAN was 14% of the gap off on average, which passed our mark. It missed on 3d metals on a site and in Ge. On 105 measured levels HSE06 was 13% of the gap off on average, which passed our mark. It missed on 3d metals on a site, on interstitials and in Ge. On 98 measured levels DD-RSH-CAM was 16% of the gap off on average, which passed our mark. It missed on 3d metals on a site, on interstitials, in Ge, on single acceptors, on interstitial hydrogen and on 3d metals. The tests of the method as it's run here weren't blind: the calculation, and our rules for which values count, were refined after results on those cases had been seen, though nothing was fitted to them. In earlier blind tests against measurement, all three passed our mark on hydrogen and missed it on single donors, and r²SCAN passed it on 3d metals and missed it on single acceptors. A level in the gap is never negative, so the tally of signs says nothing here."], "members": [{"member": "BAs (F-43m)", "r²SCAN": 0.7, "HSE06": 0.69, "DD-RSH-CAM": 0.7}, {"member": "BP (F-43m)", "r²SCAN": 0.63, "HSE06": 0.66, "DD-RSH-CAM": 0.67}, {"member": "Al7BN8 (Cm)", "r²SCAN": 3.09, "HSE06": 3.12, "DD-RSH-CAM": 3.3}, {"member": "BN (P6_3/mmc)", "r²SCAN+rVV10": 5.04, "HSE06": 5.16, "DD-RSH-CAM": 5.97}, {"member": "BN (F-43m)", "r²SCAN": 1.82, "HSE06": 1.83, "DD-RSH-CAM": 1.97}], "agreement": {"margin": 0.05, "all methods": {"on_each_member's_sign": {"agree": 5, "disagree": 0}, "on_each_pair's_order": {"agree": 9, "disagree": 0, "too_close_to_tell": 1}}, "DD-RSH-CAM against HSE06": {"on_each_member's_sign": {"agree": 5, "disagree": 0}, "on_each_pair's_order": {"agree": 9, "disagree": 0, "too_close_to_tell": 1}, "mean_difference": 0.23, "mean_absolute_difference_as_percent_of_the_mean_size": 10.0, "mean_absolute_difference_in_changes_between_members_as_percent_of_their_mean_size": 15.5}, "r²SCAN against HSE06": {"on_each_member's_sign": {"agree": 4, "disagree": 0}, "on_each_pair's_order": {"agree": 5, "disagree": 0, "too_close_to_tell": 1}, "mean_difference": -0.015, "mean_absolute_difference_as_percent_of_the_mean_size": 1.3, "mean_absolute_difference_in_changes_between_members_as_percent_of_their_mean_size": 1.6}}}, {"quantity": "the acceptor level, at which it turns negative, in eV above the valence-band top", "methods_and_checks": ["Each member is one guest atom in a supercell at one k-point, corrected for the cell's size, and usually by a larger cell in r²SCAN, which in narrow gaps has four. With VASP its structures were searched for in PBEsol and relaxed in r²SCAN, with rVV10 where that is named. The hybrids HSE06 and DD-RSH-CAM, in our DFT code, start mainly from those and from each other's, and r²SCAN's levels are set against HSE06's band edges, so the three aren't independent. Spin–orbit coupling is left out. Where an element has several sites, members may be on different ones. A value that isn't settled is left out, and the members' own records have further doubts. On 104 measured levels r²SCAN was 14% of the gap off on average, which passed our mark. It missed on 3d metals on a site and in Ge. On 105 measured levels HSE06 was 13% of the gap off on average, which passed our mark. It missed on 3d metals on a site, on interstitials and in Ge. On 98 measured levels DD-RSH-CAM was 16% of the gap off on average, which passed our mark. It missed on 3d metals on a site, on interstitials, in Ge, on single acceptors, on interstitial hydrogen and on 3d metals. The tests of the method as it's run here weren't blind: the calculation, and our rules for which values count, were refined after results on those cases had been seen, though nothing was fitted to them. In earlier blind tests against measurement, all three passed our mark on hydrogen and missed it on single donors, and r²SCAN passed it on 3d metals and missed it on single acceptors. A level in the gap is never negative, so the tally of signs says nothing here."], "members": [{"member": "BAs (F-43m)", "note": "None is counted, though there may be one, in each method."}, {"member": "BP (F-43m)", "note": "None is counted, though there may be one, in each method."}, {"member": "Al7BN8 (Cm)", "note": "It is (0/−2) in each method.", "r²SCAN": 4.33, "HSE06": 4.09, "DD-RSH-CAM": 4.66}, {"member": "BN (P6_3/mmc)", "note": "It is (0/−2) in each method.", "r²SCAN+rVV10": 4.75, "HSE06": 4.82, "DD-RSH-CAM": 5.67}, {"member": "BN (F-43m)", "note": "None was found in each method."}], "agreement": {"margin": 0.05, "all methods": {"on_each_member's_sign": {"agree": 2, "disagree": 0}, "on_each_pair's_order": {"agree": 1, "disagree": 0}}, "DD-RSH-CAM against HSE06": {"on_each_member's_sign": {"agree": 2, "disagree": 0}, "on_each_pair's_order": {"agree": 1, "disagree": 0}, "mean_difference": 0.71, "mean_absolute_difference_as_percent_of_the_mean_size": 15.9, "mean_absolute_difference_in_changes_between_members_as_percent_of_their_mean_size": 38.4}}}, {"quantity": "formation energy from the elements at 0 K, with the Fermi level in mid-gap, in eV", "methods_and_checks": ["The guest comes from its element at 0 K, and any atom that it replaces returns to its own, so no compound limits their chemical potentials. The Fermi level is in the middle of HSE06's gap, and each method has its own lowest charge there. The elements have r²SCAN's structures and magnetic orders in each method, but for weak moments and moves worth under 0.05 eV, and any change that r²SCAN found in a larger supercell is added in each. Unless it's noted otherwise, the r²SCAN and rev-vdW-DF2 values are VASP's, shifted by our DFT code's difference from it on single points in r²SCAN. The HSE06 value comes from the same code and supercells as its levels, with no dispersion forces. The rev-vdW-DF2 value comes from single points in VASP on r²SCAN's structures and spins, at each charge within 0.5 eV of the lowest in r²SCAN. HSE06's and rev-vdW-DF2's formation energies haven't been checked against measurements."], "members": [{"member": "BAs (F-43m)", "r²SCAN": 6.39, "HSE06": 6.26, "rev-vdW-DF2": 6.23}, {"member": "BP (F-43m)", "r²SCAN": 7.8, "HSE06": 7.66, "rev-vdW-DF2": 7.58}, {"member": "Al7BN8 (Cm)", "r²SCAN": 3.89, "rev-vdW-DF2": 3.91}, {"member": "BN (P6_3/mmc)", "r²SCAN+rVV10": 7.54, "HSE06": 7.96, "rev-vdW-DF2": 7.44}, {"member": "BN (F-43m)", "note": "The shift of VASP's values is 0.34 eV downwards.", "r²SCAN": 17.26, "HSE06": 17.2, "rev-vdW-DF2": 17.02}], "agreement": {"margin": 0.1, "all methods": {"on_each_member's_sign": {"agree": 5, "disagree": 0}, "on_each_pair's_order": {"agree": 8, "disagree": 1}}, "r²SCAN against rev-vdW-DF2": {"on_each_member's_sign": {"agree": 4, "disagree": 0}, "on_each_pair's_order": {"agree": 6, "disagree": 0}, "mean_difference": 0.15, "mean_absolute_difference_as_percent_of_the_mean_size": 1.8, "mean_absolute_difference_in_changes_between_members_as_percent_of_their_mean_size": 2.1}, "HSE06 against rev-vdW-DF2": {"on_each_member's_sign": {"agree": 4, "disagree": 0}, "on_each_pair's_order": {"agree": 5, "disagree": 1}, "mean_difference": 0.202, "mean_absolute_difference_as_percent_of_the_mean_size": 2.1, "mean_absolute_difference_in_changes_between_members_as_percent_of_their_mean_size": 4.8}}}]}